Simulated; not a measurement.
{"formula": "La2MnRh3Ge4", "space_group": "P-4m2", "property": "orbital make-up of the electronic states", "method": {"name": "r²SCAN, with Löwdin's projections of the states", "program": "our DFT code", "known_error": "In our tests on 61 crystals, our DFT code and VASP agreed within 0.05 eV on a centre and 1 point on a share nine times in ten, but another choice of orbitals often changes a share by 10 to 60% of itself, and typically moves a centre by 0.1 eV, or by 0.3 for an early metal's d and 0.7 for a metal's p."}, "notes": ["Our DFT code projects the states on free atoms' orbitals, made orthogonal by Löwdin's method, and our own script averages over energy, so counts and shares are approximate.", "A shell's centre is the mean energy of the middle 80% of its filled states, over all its element's atoms, and its marks are the means around their 10% and 90% points. Its count includes its share of the bonds, so a formally empty shell has one too.", "Energies are from the Fermi level, and states are counted down to −12 eV, or −17 for La 5d, Ge 4s and Ge 4p. A shell may have gaps between its marks, so its centre is a mean and needn't be a level. Weight in a distant band can pull a mark far out, and the centre too.", "Densities of states are of both spins, and are converged to about 5%, except beside narrow peaks and in dips. Those at the Fermi level are averaged over about 0.1 eV, so beside a steep edge they take in its tail.", "The rest of the states lies in shells that aren't named, such as most elements' outer s, or in no orbital, as between the atoms. Most metals' empty p shells aren't projected on, so their neighbours' counts and shares take in part of that weight.", "The d shell of La is wide enough to take in part of the neighbours' states, so its weight in the filled states and at the Fermi level can be too high.", "The f shell of La is empty in the free atom, so its count is mixed in from other states, and its weight in the filled states and at the Fermi level depends much on the projection.", "The remaining notes are on the crystal's structure and ground state.", "r²SCAN can give a metal moments that are too large, or that the real one lacks, and can choose the wrong order."], "caution": "The crystal's structure or ground state is in some doubt; see the notes after the results.", "structure": {"cell": {"a": 4.281, "c": 10.34}, "sites": [["La", "2g", 0, 0.5, 0.2575], ["Mn", "1a", 0, 0, 0], ["Rh", "1b", 0.5, 0.5, 0], ["Rh", "2g", 0, 0.5, 0.6213], ["Ge", "1c", 0.5, 0.5, 0.5], ["Ge", "1d", 0, 0, 0.5], ["Ge", "2g", 0, 0.5, 0.8632]], "relaxed_in": "r²SCAN", "starting_structure": "a calculated one from the Alexandria database"}, "values": {"filled_shells": {"La 5d": {"electrons_per_atom": 2.1, "centre_eV": -2.54, "lower_mark_eV": -7.8, "upper_mark_eV": -0.3}, "La 4f": {"electrons_per_atom": 0.2, "centre_eV": -1.73, "lower_mark_eV": -5.0, "upper_mark_eV": -0.2}, "Mn 3d": {"electrons_per_atom": 5.5, "centre_eV": -3.09, "lower_mark_eV": -4.3, "upper_mark_eV": -1.1}, "Rh 4d": {"electrons_per_atom": 8.4, "centre_eV": -2.6, "lower_mark_eV": -4.5, "upper_mark_eV": -1.0}, "Ge 4s": {"electrons_per_atom": 1.4, "centre_eV": -8.93, "lower_mark_eV": -10.3, "upper_mark_eV": -4.7}, "Ge 4p": {"electrons_per_atom": 2.8, "centre_eV": -3.13, "lower_mark_eV": -6.0, "upper_mark_eV": -0.6}}, "states_at_the_fermi_level_per_eV_per_atom": 0.6, "mean_states_per_eV_per_atom_in_ranges_from_the_fermi_level": {"−1.5 to 0 eV": 0.69, "−0.3 to 0 eV": 0.66, "0 to 0.3 eV": 0.52, "0 to 1.5 eV": 0.51}, "shares_at_the_fermi_level_percent": {"Ge 4p": 30, "Rh 4d": 29, "La 5d": 23, "Mn 3d": 9, "La 4f": 3, "Ge 4s": 2, "the rest": 5}, "states_at_the_fermi_level_per_eV_per_atom_of_its_element": {"La 5d": 0.67, "La 4f": 0.089, "Mn 3d": 0.51, "Rh 4d": 0.58, "Ge 4s": 0.03, "Ge 4p": 0.44}}, "ground_state": {"method": "r²SCAN", "program": "our DFT code", "energy_above_hull_meV_per_atom": 49, "magnetic_order": "antiferromagnetic"}, "repeats": [{"of": "the analysis of the shells", "report": ["VASP has no result, since this run didn't finish."]}, {"of": "the analysis of the Fermi level", "report": ["VASP has no result, since this run didn't finish."]}], "notes_on_the_results": {"notes": ["Within 1.5 eV of the Fermi level the density of states, per eV and atom and averaged over about 0.1 eV, is highest (0.76) at +1.40 eV. Within 1.5 eV of the Fermi level it is lowest (0.40) at +0.70 eV.", "The remaining notes are on the crystal's structure and ground state.", "Another structure of this formula, one built by analogy with a form of La₂Rh₃IrGe₄, in space group P-4m2 too but with its atoms arranged differently, lies 45 meV per atom below the crystal.", "In its magnetic order, a distortion shifts atoms by up to 0.01 Å, which is averaged out in the structure that is given."]}, "run_times": {"this_property": ["Our DFT code, r²SCAN single point with density of states (20 atoms, 200 k-points, 1,215-point k-mesh for the density of states, spin-polarised): 5.5 min on 16 vCPUs (Intel Xeon)."]}}